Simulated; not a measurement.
{"title": "On HfF₄(100) with one added HfF₄ unit, HCl hands one Cl to one Hf atom, and leaves with one of the surface's halogen atoms", "sort": "barrier of a ligand exchange", "process": "A model of a step in thermal atomic layer etching. Materials and reagents are varied systematically, so this pair needn't be a known or workable etch.", "equation": "F* + HCl → Cl* + HF", "notation": "A star marks what is bound to the surface. Each gas is the one written molecule, though some would condense or form dimers, as those of Al and Ga do strongly.", "surface": "HfF₄(100) with one added HfF₄ unit. The reacting atom is the added Hf. It starts with 6 F as neighbours, of which 2 F are terminal. Only paths that hand the ligand to that atom were searched. A deeper search found a form 0.09 eV lower in r²SCAN+rVV10, from which no path was sought.", "series": [{"series": "On fluorides and fluorinated surfaces, HCl hands one Cl to a metal atom, and leaves with one of the surface's halogen atoms", "what_changes": "the surface", "here": "HfF₄(100) with one added HfF₄ unit"}, {"series": "On surfaces of HfF₄, HCl hands one Cl to a metal atom, and leaves with one of the surface's halogen atoms", "what_changes": "the face or the site", "here": "HfF₄(100) with one added HfF₄ unit"}, {"series": "On HfF₄(100) with one added HfF₄ unit, a reagent hands one Cl to one Hf atom, and leaves with one of the surface's halogen atoms", "what_changes": "the reagent", "here": "HCl"}, {"series": "On HfF₄(100) with one added HfF₄ unit, HL hands one L to one Hf atom, and leaves with one of the surface's halogen atoms", "what_changes": "the ligand L", "here": "Cl"}], "method": {"slab": "The slab was cut from the crystal, at r²SCAN+rVV10's lattice, as a stoichiometric and nonpolar one whose ending the learned potential PET-MAD chose. Both its sides were relaxed in r²SCAN+rVV10 before its lowest atoms were held. One formula unit was then put on top, in the lowest place that the potential found, as a model of a rough surface. A search with that potential then led to a lower form of its top, which DFT confirmed and relaxed. For this record DFT relaxed all but the 54 held atoms of the slab's 165 (Hf₃₃F₁₃₂), in a periodic cell of 12.51 by 12.51 Å at 104° (1.52 nm²) that is 30 Å high.", "dft": "Plane-wave PAW DFT, with a cutoff of 570 eV (around which the plane waves fade out), the Γ point alone, Gaussian smearing of 0.02 eV and a dipole correction. Each gas is one molecule in a box, at the same cutoff. Structures were converged on r²SCAN+rVV10's own forces, to 0.03 eV/Å unless a doubt says otherwise, by our optimiser, in which a learned potential only chooses the next point. Each energy is then a single point with a search for lower electronic states, magnetic ones included. The values in HSE06-D3(BJ), rev-vdW-DF2, RPBE and ωB97M-V are such single points on r²SCAN+rVV10's structures, and not those methods' own minima or saddles. RPBE has no dispersion term, so can put a state that dispersion binds, as it does a large adsorbed molecule, far too high.", "search": "Paths were searched with the potential PET-MAD (PET-MAD-S 1.6, learned from r²SCAN without spin), with D3(BJ) added. From 14 choices of reacting atoms it relaxed 211 poses with the bonds half made, tried to climb from 38 of them to saddles, and drove the bonds from 20 other starts, and found 43 paths, repeats included. The choices were of these sorts: H goes to a terminal F of the same Hf atom; H goes to a terminal F that isn't bonded to that Hf atom; H goes to a bridging F of the same Hf atom; H goes to a bridging F that isn't bonded to that Hf atom. 3 of the lowest paths were then tried in the DFT run that gave the path that was first chosen. Each saddle has a negative curvature in DFT, and was followed down on both sides. A lower path, or another reaction altogether, may exist. Any barrier between the gas and the path's start wasn't searched for in DFT. Where a path's products lie above its saddle, it was ranked mostly by their energy in the potential. The potential also searched for deeper bound states, from about 30 starts in which the ligand had already passed. In r²SCAN+rVV10, none had a rise to the products over 0.1 eV above the path's largest. DFT relaxed the adsorbed complex from a given start, which came from this gas on another form of this face.", "zero_point_terms": "They are harmonic, from the vibrations of 11 atoms at and around the reacting bonds, with all the others held.", "warnings": "The optimiser's points go through the program's interface for dynamics, which can warn of a trajectory's energy whenever the search jumps to an unrelated structure. A real change of electronic state at a given structure shows against its single point, and is then listed as a doubt."}, "known_errors": ["This sort missed our check against the temperatures at which chlorosilanes begin to exchange Cl for F on fluoride powders, which tests only an order. Over 14 cases, the path's highest point over the free reagent in r²SCAN+rVV10 put 16 of 22 like pairs (73%) in the measured order, where the mark was 75% and chance gives 50%. No other reagent or sort of surface was tested. Si(CH₃)₄, which doesn't react, lay above SiCl₄ on 5 of the 5 fluorides that have both values, where the mark was 5 of 6. No single step's measured barrier was found.", "A search with twice the effort and another seed led DFT to a highest saddle or a product over 0.1 eV lower in 8 of 28 repeated cases (by up to 1.19 eV), and to another sort of outcome in 3. On bare oxides alone, it found a lower one in 4 of 7. A finer k-mesh changed 14 cases' energies by 0.003 eV on average (0.4% of their mean size), and by at most 0.01.", "Molecules and crystals passed our check of the changes between like cases, against measured or tabulated enthalpies, which include the vibrations that these energies lack. r²SCAN+rVV10's mean errors, with their shares of the enthalpies' mean size, were 0.17 eV (5%) for 19 sublimations of halides, 0.10 eV (9%) for 13 gaseous dimers and adducts, 0.31 eV (33%) for 9 gas reactions that each exchange two to four F for Cl (half of it from InF₃ alone) and 0.33 eV (35%) for 4 reactions that form gaseous acetylacetonates. In the first two groups its values mostly lie above the enthalpies. On r²SCAN+rVV10's structures the four shares were 4, 8, 50 and 52% in HSE06-D3(BJ); 11, 10, 39 and 46% in rev-vdW-DF2; 43, 42, 41 and 53% in RPBE; 4, 5, 35 and 24% in ωB97M-V.", "Energies are electronic ones, extrapolated to no smearing, with no zero-point, thermal or entropy terms and no spin–orbit coupling. They hold for this slab and coverage, and the slab's size wasn't varied for this case."], "doubts": ["Some of these results are doubtful; see the notes after them."], "reacting_bonds": {"site_and_mechanism": "H goes to a terminal F that isn't bonded to that Hf atom", "bonds_to_form": ["Cl167–Hf161", "H166–F147"], "bonds_to_break": ["H166–Cl167"]}, "outcome": "One saddle was found on the path. The step's largest rise is from the path's end to the products apart. ", "values": [{"quantity": "barrier", "definition": "The energy of the saddle less that of the adsorbed complex. The path itself starts 0.10 eV above the latter, and no barrier between those two was calculated.", "eV": {"r²SCAN+rVV10": 0.31, "HSE06-D3(BJ)": 0.17, "rev-vdW-DF2": 0.12, "RPBE": -0.35, "ωB97M-V": 0.38}, "agreement": "The slab's 4 methods with dispersion span 0.26 eV, or 84% of r²SCAN+rVV10's value. RPBE, without dispersion, has the opposite sign to r²SCAN+rVV10.", "zero_point_term_to_add_eV": {"r²SCAN+rVV10": -0.02}}, {"quantity": "saddle's energy from the gas", "definition": "The energy of the saddle less that of the reactants apart. It's negative where the saddle lies below the gas's level.", "eV": {"r²SCAN+rVV10": -0.41, "HSE06-D3(BJ)": -0.42, "rev-vdW-DF2": -0.36, "RPBE": -0.11, "ωB97M-V": -0.21}, "agreement": "The slab's 4 methods with dispersion agree on the sign, and span 0.21 eV, or 51% of r²SCAN+rVV10's value. RPBE, without dispersion, has the same sign as r²SCAN+rVV10.", "zero_point_term_to_add_eV": {"r²SCAN+rVV10": 0.04}}, {"quantity": "reverse barrier", "definition": "The energy of the saddle less that of the path's end.", "eV": {"r²SCAN+rVV10": 0.48, "HSE06-D3(BJ)": 0.33, "rev-vdW-DF2": 0.26, "RPBE": -0.18, "ωB97M-V": 0.53}, "agreement": "The slab's 4 methods with dispersion span 0.27 eV, or 56% of r²SCAN+rVV10's value. RPBE, without dispersion, has the opposite sign to r²SCAN+rVV10.", "zero_point_term_to_add_eV": {"r²SCAN+rVV10": -0.06}}, {"quantity": "largest rise", "definition": "Each method's own largest rise from one state to a later one, between the reactants and the products, among the states that it calculated. In r²SCAN+rVV10 it's from the path's end to the products apart.", "eV": {"r²SCAN+rVV10": 1.25, "HSE06-D3(BJ)": 1.04, "rev-vdW-DF2": 0.99, "RPBE": 0.56, "ωB97M-V": 1.1}, "agreement": "The slab's 4 methods with dispersion span 0.26 eV, or 21% of r²SCAN+rVV10's value.", "zero_point_term_to_add_eV": {"r²SCAN+rVV10": -0.05}}, {"quantity": "adsorption energy", "definition": "The energy of the adsorbed complex less that of the reactants apart. It's negative where the gas binds, before it reacts. The whole face wasn't searched.", "eV": {"r²SCAN+rVV10": -0.72, "HSE06-D3(BJ)": -0.59, "rev-vdW-DF2": -0.49, "RPBE": 0.24, "ωB97M-V": -0.6}, "agreement": "The slab's 4 methods with dispersion agree on the sign, and span 0.23 eV, or 32% of r²SCAN+rVV10's value. RPBE, without dispersion, has the opposite sign to r²SCAN+rVV10.", "zero_point_term_to_add_eV": {"r²SCAN+rVV10": 0.06}}, {"quantity": "reaction energy", "definition": "The energy of the products apart less that of the reactants apart. It's negative where the step releases energy. The surface after was relaxed from this path's end, and may not be in its lowest form.", "eV": {"r²SCAN+rVV10": 0.36, "HSE06-D3(BJ)": 0.29, "rev-vdW-DF2": 0.36, "RPBE": 0.45, "ωB97M-V": 0.36}, "agreement": "The slab's 4 methods with dispersion agree on the sign, and span 0.07 eV, or 19% of r²SCAN+rVV10's value. RPBE, without dispersion, has the same sign as r²SCAN+rVV10.", "zero_point_term_to_add_eV": {"r²SCAN+rVV10": 0.05}}, {"quantity": "reaction energy before anything leaves", "definition": "The energy of the path's end less that of the reactants apart.", "eV": {"r²SCAN+rVV10": -0.89, "HSE06-D3(BJ)": -0.75, "rev-vdW-DF2": -0.62, "RPBE": 0.07, "ωB97M-V": -0.74}, "agreement": "The slab's 4 methods with dispersion agree on the sign, and span 0.27 eV, or 30% of r²SCAN+rVV10's value. RPBE, without dispersion, has the opposite sign to r²SCAN+rVV10.", "zero_point_term_to_add_eV": {"r²SCAN+rVV10": 0.1}}, {"quantity": "desorption energy of what leaves", "definition": "The energy of the products apart less that of the path's end. It includes the surface's relaxation afterwards, and no barrier to it was searched for.", "eV": {"r²SCAN+rVV10": 1.25, "HSE06-D3(BJ)": 1.04, "rev-vdW-DF2": 0.99, "RPBE": 0.38, "ωB97M-V": 1.1}, "agreement": "The slab's 4 methods with dispersion agree on the sign, and span 0.26 eV, or 21% of r²SCAN+rVV10's value. RPBE, without dispersion, has the same sign as r²SCAN+rVV10.", "zero_point_term_to_add_eV": {"r²SCAN+rVV10": -0.05}}, {"quantity": "reaction energy once the surface has settled", "definition": "The same equation's energy, with the surface after in the lowest form that a separate search found for the ligand on that atom. It was relaxed by DFT, at a cutoff of 570 eV throughout, and no path to it was calculated. This record's doubts don't cover that form. It counts from the lower form of the starting surface, and not from the path's own. Any moves count from a rebuilt surface, 0.09 eV below the prepared one in r²SCAN+rVV10, in which the Hf atom has 6 F as neighbours. r²SCAN+rVV10 chose those forms, and in rev-vdW-DF2, RPBE and HSE06-D3(BJ) the path's own starting surface is lower, and in RPBE the path's own product is lower.", "eV": {"r²SCAN+rVV10": 0.23, "rev-vdW-DF2": 0.25, "RPBE": 0.29, "HSE06-D3(BJ)": 0.14, "ωB97M-V": 0.22}, "agreement": "The slab's 4 methods with dispersion agree on the sign, and span 0.11 eV, or 48% of r²SCAN+rVV10's value. RPBE, without dispersion, has the same sign as r²SCAN+rVV10."}], "rate_constants": {"about": "log₁₀ of rates in s⁻¹ over one saddle at one site, by harmonic transition-state theory. Each takes its method's energies, and r²SCAN+rVV10's quantum vibrations of the atoms that the zero-point terms cover, with those under 50 cm⁻¹ raised to that. The spread is that of the methods with dispersion. It isn't the whole error, since tunnelling, other paths, anharmonic motion and the other atoms' entropy are left out. None is given where a barrier is too low for the theory, or from a molecule that the method binds by under 3kT. They haven't been checked against measurements, and aren't rates of growth or etching.", "tables": [{"of": "From the gas over the saddle. It's for a free site and an ideal gas at 1 Torr, and holds while adsorbed molecules mostly desorb again. None is given where they would mostly fill the site. The products lie above this saddle, so the whole step can be far slower.", "rates": [{"celsius": 150, "log10_per_second": {"r²SCAN+rVV10": null, "HSE06-D3(BJ)": null, "rev-vdW-DF2": null, "RPBE": 2.7, "ωB97M-V": 4.0}}, {"celsius": 250, "log10_per_second": {"r²SCAN+rVV10": null, "HSE06-D3(BJ)": null, "rev-vdW-DF2": null, "RPBE": 2.5, "ωB97M-V": 3.5}}, {"celsius": 350, "log10_per_second": {"r²SCAN+rVV10": 4.8, "HSE06-D3(BJ)": null, "rev-vdW-DF2": 4.4, "RPBE": 2.4, "ωB97M-V": 3.2}}]}, {"of": "From the adsorbed complex over the saddle. The molecule can desorb instead, so this doesn't rank gases by how readily they react. The products lie above this saddle, so the whole step can be far slower.", "rates": [{"celsius": 150, "log10_per_second": {"r²SCAN+rVV10": 8.9, "HSE06-D3(BJ)": 10.5, "rev-vdW-DF2": 11.1, "RPBE": null, "ωB97M-V": 8.0}, "spread_in_decades": 3.1}, {"celsius": 250, "log10_per_second": {"r²SCAN+rVV10": 9.6, "HSE06-D3(BJ)": 10.9, "rev-vdW-DF2": 11.3, "RPBE": null, "ωB97M-V": 8.8}, "spread_in_decades": 2.5}, {"celsius": 350, "log10_per_second": {"r²SCAN+rVV10": 10.0, "HSE06-D3(BJ)": 11.1, "rev-vdW-DF2": 11.5, "RPBE": null, "ωB97M-V": 9.4}, "spread_in_decades": 2.1}]}, {"of": "Backwards from the path's end over the saddle. The molecule can desorb instead, so this doesn't rank gases by how readily they react.", "rates": [{"celsius": 150, "log10_per_second": {"r²SCAN+rVV10": 7.8, "HSE06-D3(BJ)": 9.6, "rev-vdW-DF2": 10.5, "RPBE": null, "ωB97M-V": 7.2}, "spread_in_decades": 3.3}, {"celsius": 250, "log10_per_second": {"r²SCAN+rVV10": 8.8, "HSE06-D3(BJ)": 10.3, "rev-vdW-DF2": 10.9, "RPBE": null, "ωB97M-V": 8.3}, "spread_in_decades": 2.6}, {"celsius": 350, "log10_per_second": {"r²SCAN+rVV10": 9.5, "HSE06-D3(BJ)": 10.7, "rev-vdW-DF2": 11.3, "RPBE": null, "ωB97M-V": 9.1}, "spread_in_decades": 2.2}]}]}, "states": {"about": "All of these are r²SCAN+rVV10's, unless a key names another method. An atom's number is its place in the cell, and a bonded neighbour is any atom within about 1.3 times the sum of the covalent radii, which at a saddle can be a mere contact. Energies count from the surface before the step, with any arriving gas far away. An imaginary wavenumber is from DFT's curvature along a direction that the optimiser's model gave, so its size is a lower limit. Stiff vibrations are the harmonic ones above 1300 cm⁻¹, of the atoms around the reacting bonds alone. A slab's gap and edges are those of the whole thin slab at its k-points, surface states and underside included, so they aren't the material's own. Where a molecule has no bound empty level, its LUMO is a state of its box. The dipole is the whole cell's, and is positive where its positive end is on top.", "in_order": [{"state": "the surface before the step", "is": "a minimum", "bonded_neighbours_Å": {"F147": "Hf32 1.89", "Hf161": "F165 1.87, F162 1.88, F163 2.07, F150 2.08, F164 2.13, F144 2.15"}, "bader_charges_e": {"F147": -0.67, "Hf161": 2.89}, "gap_eV": {"r²SCAN+rVV10": 5.67, "HSE06-D3(BJ)": 7.23}, "band_edges_from_the_vacuum_eV": {"r²SCAN+rVV10": {"highest_filled": -10.51, "lowest_empty": -4.85}, "HSE06-D3(BJ)": {"highest_filled": -11.68, "lowest_empty": -4.45}}, "dipole_e_Å": -0.05}, {"state": "the arriving gas", "is": "a molecule of HCl", "lengths_Å": {"H166–Cl167": 1.28}, "stiff_vibrations_per_cm": [2969], "bonded_neighbours_Å": {"H166": "Cl167 1.28", "Cl167": "H166 1.28"}, "bader_charges_e": {"H166": 0.29, "Cl167": -0.29}, "homo_lumo_gap_eV": {"r²SCAN+rVV10": 7.77, "HSE06-D3(BJ)": 8.29}}, {"state": "the adsorbed complex", "is": "a minimum off the path, the lowest that was found with the gas whole, which may lie at another site", "energy_eV": -0.72, "lengths_Å": {"H166–Cl167": 1.36, "Cl167–Hf30": 2.73, "H166–F141": 1.46}, "stiff_vibrations_per_cm": [1970], "bonded_neighbours_Å": {"Hf30": "F148 1.87, F128 2.01, F139 2.03, F117 2.05, F109 2.12, F134 2.14, Cl167 2.73", "F141": "Hf21 1.97", "H166": "Cl167 1.36", "Cl167": "H166 1.36, Hf30 2.73"}, "bader_charges_e": {"Hf30": 2.89, "F141": -0.71, "H166": 0.49, "Cl167": -0.43, "sum over the atoms from the gas": 0.05}, "gap_eV": {"r²SCAN+rVV10": 5.5, "HSE06-D3(BJ)": 6.7}, "dipole_e_Å": 0.05, "other_bonds_since_the_reactants": "Hf30–Cl167 formed"}, {"state": "the path's start", "is": "a minimum", "energy_eV": -0.61, "lengths_Å": {"Cl167–Hf161": 2.68, "H166–F147": 1.47, "H166–Cl167": 1.35}}, {"state": "the saddle", "is": "a saddle", "energy_eV": -0.41, "lengths_Å": {"Cl167–Hf161": 2.57, "H166–F147": 1.27, "H166–Cl167": 1.44}, "angles_deg": {"H166–Cl167–Hf161": 98, "Cl167–H166–F147": 176}, "imaginary_wavenumber_per_cm": 30, "stiff_vibrations_per_cm": [1400], "bonded_neighbours_Å": {"F147": "H166 1.27, Hf32 2.01", "Hf161": "F165 1.87, F162 1.87, F150 2.09, F163 2.12, F144 2.13, Cl167 2.57", "H166": "F147 1.27, Cl167 1.44", "Cl167": "H166 1.44, Hf161 2.57"}, "bader_charges_e": {"F147": -0.7, "Hf161": 2.82, "H166": 0.56, "Cl167": -0.5}, "gap_eV": {"r²SCAN+rVV10": 5.06, "HSE06-D3(BJ)": 6.24}, "dipole_e_Å": 0.1, "other_bonds_since_the_reactants": "Hf161–F164 parted"}, {"state": "the path's end", "is": "a minimum", "energy_eV": -0.89, "lengths_Å": {"Cl167–Hf161": 2.46, "H166–F147": 1.04, "H166–Cl167": 1.7}, "stiff_vibrations_per_cm": [2095], "bonded_neighbours_Å": {"F147": "H166 1.04, Hf32 2.14", "Hf161": "F165 1.87, F162 1.97, F163 2.03, F144 2.08, F150 2.11, Cl167 2.46", "H166": "F147 1.04", "Cl167": "Hf161 2.46"}, "bader_charges_e": {"F147": -0.73, "Hf161": 2.84, "H166": 0.68, "Cl167": -0.6}, "gap_eV": {"r²SCAN+rVV10": 5.22, "HSE06-D3(BJ)": 6.34}, "dipole_e_Å": 0.29, "other_bonds_since_the_reactants": "Hf29–F162 formed, and Hf161–F164 parted"}, {"state": "the surface after the step", "is": "a minimum", "lengths_Å": {"Cl167–Hf161": 2.33}, "bonded_neighbours_Å": {"Hf161": "F165 1.87, F162 1.99, F163 2.03, F144 2.18, F150 2.25, Cl167 2.33", "Cl167": "Hf161 2.33"}, "bader_charges_e": {"Hf161": 2.79, "Cl167": -0.61}, "gap_eV": {"r²SCAN+rVV10": 4.14, "HSE06-D3(BJ)": 5.25}, "band_edges_from_the_vacuum_eV": {"r²SCAN+rVV10": {"highest_filled": -8.9, "lowest_empty": -4.76}, "HSE06-D3(BJ)": {"highest_filled": -9.6, "lowest_empty": -4.35}}, "dipole_e_Å": -0.01, "other_bonds_since_the_reactants": "Hf29–F162 formed, and Hf161–F164 parted"}, {"state": "the leaving gas", "is": "a molecule of HF", "lengths_Å": {"H166–F147": 0.92}, "stiff_vibrations_per_cm": [4093], "bonded_neighbours_Å": {"F147": "H166 0.92", "H166": "F147 0.92"}, "bader_charges_e": {"F147": -0.72, "H166": 0.72}, "homo_lumo_gap_eV": {"r²SCAN+rVV10": 9.74, "HSE06-D3(BJ)": 10.74}}]}, "structures": {"about": "Positions in Å of the reacting groups and the atoms that hold them, with the vacuum along +z. The minima and saddles are r²SCAN+rVV10's. The slab is periodic in its plane, so two bonded atoms may be printed a cell apart.", "the path's start": "Hf32 -0.90 8.05 17.07; F144 0.28 12.81 18.61; F147 -0.15 7.27 18.72; F150 -0.84 9.64 18.47; Hf161 -0.15 11.10 19.83; F162 1.15 11.90 20.94; F163 -1.98 11.89 18.99; F164 1.75 10.50 18.69; F165 -1.36 10.93 21.25; H166 0.35 8.00 19.90; Cl167 0.74 8.81 20.91", "the saddle": "Hf32 -0.91 8.10 17.05; F144 0.06 12.72 18.59; F147 -0.39 7.44 18.89; F150 -0.87 9.89 18.43; Hf161 -0.46 11.21 20.00; F162 1.30 11.59 20.51; F163 -2.30 11.96 19.25; F164 2.65 10.02 18.81; F165 -1.27 11.76 21.59; H166 -0.31 8.11 19.96; Cl167 -0.29 8.93 21.15", "the path's end": "Hf32 -0.92 8.08 16.98; F144 0.20 12.91 18.61; F147 -0.48 7.43 18.97; F150 -1.04 9.79 18.24; Hf161 -0.31 11.19 19.65; F162 1.43 10.75 18.83; F163 -2.16 11.92 19.29; F164 3.67 9.78 18.62; F165 -0.01 12.14 21.24; H166 -0.42 8.07 19.78; Cl167 -0.40 9.18 21.07"}, "notes_on_the_results": {"doubts": ["At the saddle none of the step's own bonds is clearly forming or breaking: each is either well beyond a bond's length or little changed by the unstable mode, in which Cl167 moves most. So it's either a very loose saddle or that of another motion on the way, such as a group's turning. Values that rest on it are this path's, and a better path may lie lower.", "In the adsorbed complex, from which the barrier counts, the gas is bonded to Hf30 and not to the reacting site. It binds there by 0.72 eV in r²SCAN+rVV10, so much of that value may be its release, and not the reaction's own barrier.", "This path leaves the surface 0.22 eV above its lowest form, so its reaction energy, and any rise to its products, overstate what the exchange has to cost from this start."]}, "run_times": ["search for a molecule's low forms with the learned potential OrbMol-v2, 2 runs (2 atoms): 9 to 16 s each on 8 vCPUs (AMD EPYC).", "search for the step's paths with the learned potential PET-MAD and D3(BJ) (167 atoms): 4,170 s on 16 vCPUs (AMD EPYC).", "r²SCAN+rVV10 relaxation, with the learned potential PET-MAD choosing the steps, 24 runs (165 to 167 atoms): 58 to 460 s each on 16 vCPUs (AMD EPYC, AMD EPYC 9755, Intel Xeon, Intel Xeon 6975P-C, Intel Xeon Platinum 8488C).", "r²SCAN+rVV10 single point, with a search for lower electronic states, 30 runs (165 to 167 atoms): 157 to 678 s each on 16 vCPUs (AMD EPYC, AMD EPYC 9755, Intel Xeon, Intel Xeon Platinum 8488C).", "r²SCAN+rVV10 relaxation of a molecule in the DFT code, with the learned potential PET-MAD choosing the steps, 3 runs (2 atoms): 9 to 24 s each on 8 vCPUs (AMD EPYC).", "r²SCAN+rVV10 single point of a molecule in the DFT code, with a search for lower electronic states, 5 runs (2 atoms): 14 to 37 s each on 8 vCPUs (AMD EPYC).", "r²SCAN+rVV10 search for saddles and their ends in the DFT code, with the learned potential PET-MAD choosing the steps (167 atoms): 981 s on 16 vCPUs (AMD EPYC).", "rev-vdW-DF2 single point of a molecule in the DFT code, with a search for lower electronic states, 4 runs (2 atoms): 14 to 21 s each on 8 vCPUs (AMD EPYC).", "RPBE single point of a molecule in the DFT code, with a search for lower electronic states, 4 runs (2 atoms): 8 to 9 s each on 8 vCPUs (AMD EPYC).", "HSE06-D3(BJ) single point of a molecule in the DFT code, with a search for lower electronic states, 4 runs (2 atoms): 13 to 19 s each on 8 vCPUs (AMD EPYC).", "ωB97M-V single point of a molecule in the DFT code, with a search for lower electronic states, 4 runs (2 atoms): 36 to 66 s each on 8 vCPUs (AMD EPYC).", "rev-vdW-DF2 single point, with a search for lower electronic states, 4 runs (165 to 167 atoms): 81 to 256 s each on 16 vCPUs (AMD EPYC, AMD EPYC 9755).", "RPBE single point, with a search for lower electronic states, 4 runs (165 to 167 atoms): 59 to 253 s each on 16 vCPUs (AMD EPYC, AMD EPYC 9755).", "HSE06-D3(BJ) single point, with a search for lower electronic states (165 atoms): 21 s on one H200.", "ωB97M-V single point, with a search for lower electronic states (165 atoms): 65 s on one H200.", "rev-vdW-DF2 single points on 4 structures in the DFT code, with a search for lower electronic states, 2 runs (167 atoms): 419 to 806 s each on 16 vCPUs (AMD EPYC, AMD EPYC 9755).", "RPBE single points on 4 structures in the DFT code, with a search for lower electronic states, 2 runs (167 atoms): 426 to 522 s each on 16 vCPUs (Intel Xeon, Intel Xeon 6975P-C).", "HSE06-D3(BJ) single points on 4 structures in the DFT code, with a search for lower electronic states, 2 runs (167 atoms): 102 to 105 s each on one H100.", "ωB97M-V single points on 4 structures in the DFT code, with a search for lower electronic states, 2 runs (167 atoms): 311 to 326 s each on one H100.", "r²SCAN+rVV10 force constants by finite differences in the DFT code, 10 runs (165 to 167 atoms): 540 to 2,759 s each on 16 vCPUs (AMD EPYC, AMD EPYC 9755, Intel Xeon).", "r²SCAN+rVV10 force constants by finite differences in the DFT code, 2 runs (2 atoms): 25 to 41 s each on 8 vCPUs (AMD EPYC).", "search for bound states with the learned potential PET-MAD and D3(BJ), 2 runs (167 atoms): 440 to 505 s each on 16 vCPUs (Intel Xeon, Intel Xeon Platinum 8488C).", "HSE06-D3(BJ) single point, with a search for lower electronic states, 3 runs (165 to 167 atoms): 26 to 28 s each on one H100.", "ωB97M-V single point, with a search for lower electronic states, 3 runs (165 to 167 atoms): 86 to 94 s each on one H100.", "r²SCAN+rVV10 search for a saddle and its ends in the DFT code, with the learned potential PET-MAD choosing the steps (167 atoms): 1,102 s on 16 vCPUs (Intel Xeon 6975P-C).", "search for low forms with the learned potential PET-MAD and D3(BJ), 3 runs (160 to 165 atoms): 2,522 to 6,063 s each on 16 vCPUs (AMD EPYC).", "search for low forms with the learned potential PET-MAD and D3(BJ) (165 atoms): 3,298 s on 32 vCPUs (AMD EPYC).", "r²SCAN+rVV10 relaxation of a molecule in the DFT code, with the learned potential OrbMol-v2 choosing the steps, 2 runs (2 atoms): 12 to 13 s each on 16 vCPUs (AMD EPYC)."]}